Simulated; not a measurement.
{"formula": "K4BeP2", "space_group": "R-3m", "property": "point defect", "of": {"defect": "Ni on Be's site"}, "method": {"name": "r²SCAN+rVV10 supercell at one k-point, searched from several starting structures in PBEsol, corrected for its size, and set against HSE06's band edges", "program": "VASP 6.6.1, with our DFT code for the band edges and the permittivity, and pydefect 0.10.1 for the correction", "known_error": "Twenty-nine levels of Ti to Cu, nearly all in tetrahedral semiconductors, were 0.2 eV from measured ones on average, but both in gaps of over 3.5 eV were 0.8 too high; formation energies were 0.5 eV off for Schottky and Frenkel pairs, nearly all in halides, and a like calculation of neutral oxygen vacancies was 0.8 eV off."}, "notes": ["Charges from +2 to −2 were calculated, in a supercell of 56 atoms whose images lie 11.1 Å apart. There, at one mean-value k-point, away from Γ, VASP relaxed 20 defect structures with PBEsol, and then, with r²SCAN+rVV10, the best at each charge that the defect held. A relaxation stops, often at its first step in the second functional, once it is predicted to gain under 4 meV more in the first or 8 meV in the second, and that gain is counted. One that runs out of steps may have up to 50 meV left. The size correction (after Kumagai and Oba) uses a static permittivity of 6.4 to 10.0 by axis.", "The remaining notes are on the crystal's structure and ground state.", "The gap in r²SCAN+rVV10 is typically 20 to 30% too narrow, by our tests."], "caution": "Some of these results are doubtful; see the notes after them.", "structure": {"cell": {"a": 5.529, "c": 25.056}, "sites": [["K", "6c", 0, 0, 0.2085], ["K", "6c", 0, 0, 0.3761], ["Be", "3a", 0, 0, 0], ["P", "6c", 0, 0, 0.0791]], "relaxed_in": "r²SCAN+rVV10", "starting_structure": "a measured one from the Crystallography Open Database"}, "values": {"host_band_gap_eV": 1.89, "stable_charges": [0, -1], "further_charges_may_be_stable": true, "transition_levels": [{"charges": "0/-1", "above_valence_band_eV": 1.78, "below_conduction_band_eV": 0.11}], "formation_energy_with_fermi_level_at_valence_band_top_eV": {"+2": 0.72, "+1": 0.4, "0": 0.27, "-1": 2.04, "-2": 4.82}, "formation_energy_with_fermi_level_in_mid_gap_eV": 0.27, "growth_for_these_energies": {"favours_the_defect": "most", "chemical_potentials_from_elements_at_0_K_eV": {"Ni": -0.24, "Be": -0.84}, "in_equilibrium_with": ["solid K₃P from the Materials Project", "solid KNi₈P₄ (structure by analogy)", "solid K₂NiP₂ from the Materials Project"]}, "unpaired_electrons": {"0": 2, "-1": 1}}, "ground_state": {"method": "r²SCAN+rVV10", "program": "our DFT code", "energy_above_hull_meV_per_atom": 0, "magnetic_order": "none"}, "notes_on_the_results": {"notes": ["Aligned by the mean electrostatic potential, HSE06's valence-band top lies 0.25 eV below r²SCAN+rVV10's, and its conduction-band bottom 0.12 eV above r²SCAN+rVV10's, whose gap is 1.51 eV with the supercell's settings. Unless it is said below, a deep level stays put while those edges move, so its depth changes by that edge's shift.", "No positive state was found to be stable in the gap (though the crossing (+1/0) lies only 0.13 eV inside the valence band).", "At a charge of 0, with two unpaired electrons and 67% of the atoms' spin on one Ni, it has 2 P at 2.09 Å, where Be had 2 P at 1.98 Å. At a charge of −1, with one unpaired electron and 79% of the atoms' spin on one Ni, it has 2 P at 2.15 Å, where Be had 2 P at 1.98 Å.", "Where Ni has a partly filled d or f shell, its levels are less sure, since r²SCAN misplaces such a shell. At a charge of +2 a state with two unpaired electrons lay lowest in PBEsol, but had some of its charge in a band. So the one that was kept, with no unpaired electrons, may be an excited state, and that charge more stable than it seems.", "At a charge of +1 and −2, where it isn't stable, the last carriers may be the band's own, which only so small a cell holds near the defect. The level (0/−1) lies inside r²SCAN's own conduction band, and would leave the gap if it moved with that edge to HSE06's. The level (0/−1) lies so near the conduction-band bottom that the charge −1 may not be stable. An electron that might trap itself beside it wasn't sought. Only the nearest neighbours are listed, so longer bonds may be left out."]}, "run_times": {"this_property": ["Our DFT code, r²SCAN single point, 2 runs (7 atoms): 3 s (49 k-points) and 6 s (196 k-points) on 4 vCPUs (AMD EPYC).", "Our DFT code, r²SCAN single point with band energies, 2 runs (7 atoms, 49 k-points): 3 s (bands at 9 k-points) and 7 s (bands at 36 k-points) on 4 vCPUs (AMD EPYC).", "Our DFT code, HSE06 single point with band energies (7 atoms, 49 k-points, bands at 1 k-point): 20 s on 16 vCPUs (Intel Xeon).", "Our DFT code, r²SCAN single point with band energies (7 atoms, 108 k-points, bands at 4 k-points): 5 s on 4 vCPUs (Intel Xeon).", "Our DFT code, r²SCAN DFPT Γ-point phonons, permittivity and Born charges with their ground state (7 atoms, 108 k-points, further k-points of its own for the field's response): 24 s on 16 vCPUs (Intel Xeon).", "pydefect, finite-size charge corrections, 21 runs: 2 to 3 s each on 4 vCPUs (AMD EPYC), summing to 47 s.", "Its runs, timed or not, include those on the perfect crystal, and any on an element, but not those behind its hull of competing phases."]}}